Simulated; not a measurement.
{"formula": "SrAu4In5", "space_group": "C2/m", "property": "relaxed structure and formation energy", "method": {"name": "r²SCAN", "program": "dft", "known_error": "On alloys and other crystals with few anions or none in our tests, it missed measured formation enthalpies by 0.05 eV per atom and volumes by 1.5% on average. Its competing phases and elements may have used any of our builds. Put on one zero, their energies agreed within 0.13 meV per atom in nine of ten, but about one magnetic run in fifty ended in another state."}, "notes": ["The values with spin–orbit coupling rest on a further run, with no atom moved. All the others leave it out.", "The hull is built from a list of measured and predicted phases of these elements, in the same method. Most of those were relaxed by a learned potential and then loosely by DFT, which in a few left the potential's cell as it was.", "In our tests the cohesive energies of 22 transition metals missed by 0.4 eV per atom on average, and a compound carries its elements' errors in proportion.", "The states at the Fermi level are averaged over about 0.1 eV.", "A label such as Au1 counts that element's sites, in the structure's order.", "The formation energy is relative to fcc Sr (ferromagnetic in r²SCAN, unlike the real metal; the moments lower that metal by about 8 meV per Sr atom), fcc Au and tetragonal In.", "Our list of phases has no other structure of this formula, so none was compared."], "values": {"formation_energy_eV_per_atom": -0.399, "energy_above_hull_meV_per_atom": 88, "cohesive_energy_eV_per_atom": 3.15, "band_gap_eV": 0.0, "states_at_fermi_level_per_eV_per_atom": 0.29, "unenhanced_sommerfeld_coefficient_mJ_per_K2_per_mol_of_atoms": 0.68, "density_g_per_cm3": 9.59, "volume_Å3_per_atom": 25.11, "magnetic_order": "none", "formation_energy_with_spin_orbit_eV_per_atom": -0.407, "band_gap_with_spin_orbit_eV": 0.0, "states_at_fermi_level_with_spin_orbit_per_eV_per_atom": 0.3, "dimensions_of_bonding": 3, "is_polar": false, "nearest_neighbours_Å": {"Au–In": 2.71, "Sr–Au": 3.23}, "neighbours": {"Sr": "6 Au (2 at 3.23 and 4 at 3.45 Å) and 10 In (4 at 3.54, 4 at 3.93 and 2 at 4.02 Å)", "Au1": "6 In at 2.74 to 2.87 Å, 1 Sr at 3.23 Å and 1 Au at 3.33 Å", "Au2": "4 In (1 at 2.71, 1 at 2.75 and 2 at 2.78 Å), 2 Au at 3.07 and 3.33 Å and 2 Sr at 3.45 Å", "In1": "4 Au at 2.78 Å, 4 In at 3.78 Å and 2 Sr at 4.02 Å", "In2": "4 Au (1 at 2.71, 1 at 2.78 and 2 at 2.85 Å), 3 In (1 at 3.03 and 2 at 3.05 Å) and 2 Sr at 3.54 Å", "In3": "4 Au (1 at 2.74, 1 at 2.75 and 2 at 2.87 Å) and 3 In (1 at 3.03 and 2 at 3.25 Å)"}, "lowest_mixture_of_other_formulas": [{"formula": "SrAu3In3", "space_group": "Pmmn", "share_of_atoms": 0.7, "formation_energy_eV_per_atom": -0.562, "structure_is_from": "the Materials Project"}, {"formula": "AuIn2", "space_group": "Fm-3m", "share_of_atoms": 0.3, "formation_energy_eV_per_atom": -0.312, "structure_is_from": "the Materials Project"}], "energy_above_that_mixture_meV_per_atom": 88}, "structure": {"cell": {"a": 14.601, "b": 4.631, "c": 8.031, "beta": 112.36}, "sites": [["Sr", "2a", 0, 0, 0], ["Au", "4i", 0.2344, 0, 0.2453], ["Au", "4i", 0.4718, 0, 0.2953], ["In", "2c", 0, 0, 0.5], ["In", "4i", 0.3128, 0, 0.979], ["In", "4i", 0.3267, 0, 0.6125]], "relaxed_in": "r²SCAN", "before_relaxation": {"source": "a calculated one from the Alexandria database", "space_group": "C2/m", "cell": {"a": 14.734, "b": 4.687, "c": 7.989, "beta": 109.71}, "sites": [["Sr", "2a", 0, 0, 0], ["Au", "4i", 0.2269, 0, 0.2433], ["Au", "4i", 0.4661, 0, 0.2909], ["In", "2c", 0, 0, 0.5], ["In", "4i", 0.3139, 0, 0.9777], ["In", "4i", 0.3321, 0, 0.6034]]}}, "notes_on_the_results": {"notes": ["DFT reaches this structure both by itself and after a learned potential has taken the relaxation's first steps. No distortion of lower symmetry was looked for, except any that an order of spins or orbitals brings, so the crystal may be unstable against one.", "No lower state came from starting with parallel spins."]}, "run_times": {"relaxation_and_ground_state": ["The learned potential PET-MAD, first guess at the structure, which DFT may not use (10 atoms): 12 s on 4 vCPUs (Intel Xeon).", "r²SCAN single point, 3 runs (10 atoms): from 19 s (36 k-points, spin-polarised) to 20 s (144 k-points, light settings) on 4 vCPUs (Intel Xeon), summing to 59 s.", "r²SCAN single point, 3 runs (10 atoms): from 10 s (144 k-points, spin-polarised, light settings) to 17 s (432 k-points) on 16 vCPUs (Intel Xeon), summing to 40 s.", "r²SCAN relaxation, 4 runs (10 atoms): from 10 s (72 k-points, 6 steps) to 37 s (432 k-points, 4 steps) on 16 vCPUs (Intel Xeon), summing to 92 s.", "r²SCAN single point with band energies (10 atoms, 200 k-points, bands at 238 k-points): 22 s on 16 vCPUs (Intel Xeon).", "r²SCAN single point with density of states (10 atoms, 80 k-points, 640-point k-mesh for the density of states): 8 s on 16 vCPUs (AMD EPYC).", "r²SCAN+SOC single point with density of states (10 atoms, 80 k-points, 640-point k-mesh for the density of states): 59 s on 16 vCPUs (Intel Xeon).", "Together these used 64 vCPU-minutes."]}}